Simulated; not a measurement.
{"title": "On LaF₃(0001), MoO₂Cl₂ hands one Cl to one La atom, and leaves with one of the surface's halogen atoms", "sort": "barrier of a ligand exchange", "process": "A model of a step in thermal atomic layer etching. Materials and reagents are varied systematically, so this pair needn't be a known or workable etch.", "equation": "F* + MoO₂Cl₂ → Cl* + MoO₂FCl", "notation": "A star marks what is bound to the surface. Each gas is the one written molecule, though some would condense or form dimers, as those of Al and Ga do strongly.", "surface": "LaF₃(0001). The reacting atom is one of the top La atoms, chosen for its low coordination. It starts with 9 F as neighbours, of which no F is terminal. Only paths that hand the ligand to that atom were searched.", "series": [{"series": "On fluorides and fluorinated surfaces, MoO₂Cl₂ hands one Cl to a metal atom, and leaves with one of the surface's halogen atoms", "what_changes": "the surface", "here": "LaF₃(0001)"}, {"series": "On LaF₃(0001), a reagent hands one Cl to one La atom, and leaves with one of the surface's halogen atoms", "what_changes": "the reagent", "here": "MoO₂Cl₂"}], "method": {"slab": "The slab was cut from the crystal, at r²SCAN+rVV10's lattice, as a stoichiometric and nonpolar one whose ending the learned potential PET-MAD chose. Both its sides were relaxed in r²SCAN+rVV10 before its lowest atoms were held. For this record DFT relaxed all but the 24 held atoms of the slab's 108 (La₂₇F₈₁), in a periodic cell of 12.39 by 12.39 Å at 60° (1.33 nm²) that is 27.5 Å high.", "dft": "Plane-wave PAW DFT, with a cutoff of 570 eV (around which the plane waves fade out), the Γ point alone, Gaussian smearing of 0.02 eV and a dipole correction. Each gas is one molecule in a box, at the same cutoff. Structures were converged on r²SCAN+rVV10's own forces, to 0.03 eV/Å unless a doubt says otherwise, by our optimiser, in which a learned potential only chooses the next point. Each energy is then a single point with a search for lower electronic states, magnetic ones included. The values in HSE06-D3(BJ), rev-vdW-DF2, RPBE and ωB97M-V are such single points on r²SCAN+rVV10's structures, and not those methods' own minima or saddles. RPBE has no dispersion term, so can put a state that dispersion binds, as it does a large adsorbed molecule, far too high.", "search": "Paths were searched with the potential PET-MAD (PET-MAD-S 1.6, learned from r²SCAN without spin), with D3(BJ) added. From 32 choices of reacting atoms it relaxed 219 poses with the bonds half made, tried to climb from 44 of them to saddles, and drove the bonds from 20 other starts, and found 20 paths, repeats included. The choices were of these sorts: Mo goes to a bridging F of the same La atom; Mo goes to a bridging F that isn't bonded to that La atom. 6 of the lowest paths were then tried in DFT. The record gives one that runs downhill from the gas if there is one, and otherwise the lowest, preferring those without side reactions. Each saddle has a negative curvature in DFT, and was followed down on both sides. A lower path, or another reaction altogether, may exist. Any barrier between the gas and the path's start wasn't searched for in DFT. Where a path's products lie above its saddle, it was ranked mostly by their energy in the potential. The potential also searched for deeper bound states, from about 30 starts in which the ligand had already passed.", "zero_point_terms": "They are harmonic, from the vibrations of 8 atoms at and around the reacting bonds, with all the others held.", "warnings": "The optimiser's points go through the program's interface for dynamics, which can warn of a trajectory's energy whenever the search jumps to an unrelated structure. A real change of electronic state at a given structure shows against its single point, and is then listed as a doubt."}, "known_errors": ["This sort missed our check against the temperatures at which chlorosilanes begin to exchange Cl for F on fluoride powders, which tests only an order. Over 14 cases, the path's highest point over the free reagent in r²SCAN+rVV10 put 16 of 22 like pairs (73%) in the measured order, where the mark was 75% and chance gives 50%. No other reagent or sort of surface was tested. Si(CH₃)₄, which doesn't react, lay above SiCl₄ on 5 of the 5 fluorides that have both values, where the mark was 5 of 6. No single step's measured barrier was found.", "A search with twice the effort and another seed led DFT to a highest saddle or a product over 0.1 eV lower in 8 of 28 repeated cases (by up to 1.19 eV), and to another sort of outcome in 3. On bare oxides alone, it found a lower one in 4 of 7. A finer k-mesh changed 14 cases' energies by 0.003 eV on average (0.4% of their mean size), and by at most 0.01.", "Molecules and crystals passed our check of the changes between like cases, against measured or tabulated enthalpies, which include the vibrations that these energies lack. r²SCAN+rVV10's mean errors, with their shares of the enthalpies' mean size, were 0.17 eV (5%) for 19 sublimations of halides, 0.10 eV (9%) for 13 gaseous dimers and adducts, 0.31 eV (33%) for 9 gas reactions that each exchange two to four F for Cl (half of it from InF₃ alone) and 0.33 eV (35%) for 4 reactions that form gaseous acetylacetonates. In the first two groups its values mostly lie above the enthalpies. On r²SCAN+rVV10's structures the four shares were 4, 8, 50 and 52% in HSE06-D3(BJ); 11, 10, 39 and 46% in rev-vdW-DF2; 43, 42, 41 and 53% in RPBE; 4, 5, 35 and 24% in ωB97M-V.", "Energies are electronic ones, extrapolated to no smearing, with no zero-point, thermal or entropy terms and no spin–orbit coupling. They hold for this slab and coverage, and the slab's size wasn't varied for this case."], "doubts": ["Some of these results are doubtful; see the notes after them."], "reacting_bonds": {"site_and_mechanism": "Mo goes to a bridging F of the same La atom", "bonds_to_form": ["Cl112–La27", "Mo109–F98"], "bonds_to_break": ["Mo109–Cl112"], "bonds_free_to_break_or_stay": ["F98–La7", "F98–La27"]}, "outcome": "One saddle was found on the path. This path's largest rise is from the path's end to the products apart. Off this path, a larger rise is the leaving molecule's desorption (with any later settling of the surface), after the exchange, from the most strongly bound state that a separate search found.", "values": [{"quantity": "barrier", "definition": "The energy of the saddle less that of the adsorbed complex. The path itself starts 0.07 eV above the latter, and no barrier between those two was calculated.", "eV": {"r²SCAN+rVV10": 0.2, "HSE06-D3(BJ)": 0.2, "rev-vdW-DF2": 0.25, "RPBE": 0.27, "ωB97M-V": 0.16}, "agreement": "The slab's 4 methods with dispersion span 0.09 eV, or 45% of r²SCAN+rVV10's value.", "zero_point_term_to_add_eV": {"r²SCAN+rVV10": 0.0}}, {"quantity": "saddle's energy from the gas", "definition": "The energy of the saddle less that of the reactants apart. It's negative where the saddle lies below the gas's level.", "eV": {"r²SCAN+rVV10": -1.19, "HSE06-D3(BJ)": -1.25, "rev-vdW-DF2": -0.82, "RPBE": 0.35, "ωB97M-V": -1.27}, "agreement": "The slab's 4 methods with dispersion agree on the sign, and span 0.45 eV, or 38% of r²SCAN+rVV10's value. RPBE, without dispersion, has the opposite sign to r²SCAN+rVV10.", "zero_point_term_to_add_eV": {"r²SCAN+rVV10": 0.03}}, {"quantity": "reverse barrier", "definition": "The energy of the saddle less that of the path's end.", "eV": {"r²SCAN+rVV10": 0.21, "HSE06-D3(BJ)": 0.27, "rev-vdW-DF2": 0.24, "RPBE": 0.27, "ωB97M-V": 0.21}, "agreement": "The slab's 4 methods with dispersion span 0.06 eV, or 29% of r²SCAN+rVV10's value.", "zero_point_term_to_add_eV": {"r²SCAN+rVV10": -0.01}}, {"quantity": "largest rise", "definition": "Each method's own largest rise from one state to a later one, between the reactants and the products, among the path's states that it calculated. In r²SCAN+rVV10 it's from the path's end to the products apart.", "eV": {"r²SCAN+rVV10": 1.33, "HSE06-D3(BJ)": 1.38, "rev-vdW-DF2": 1.02, "RPBE": 0.35, "ωB97M-V": 1.31}, "agreement": "The slab's 4 methods with dispersion span 0.36 eV, or 27% of r²SCAN+rVV10's value.", "zero_point_term_to_add_eV": {"r²SCAN+rVV10": -0.03}}, {"quantity": "adsorption energy", "definition": "The energy of the adsorbed complex less that of the reactants apart. It's negative where the gas binds. That state is a chemically bound adduct, with Mo109–F99 formed. Only places near the reacting sites were searched.", "eV": {"r²SCAN+rVV10": -1.39, "HSE06-D3(BJ)": -1.46, "rev-vdW-DF2": -1.06, "RPBE": 0.09, "ωB97M-V": -1.42}, "agreement": "The slab's 4 methods with dispersion agree on the sign, and span 0.40 eV, or 29% of r²SCAN+rVV10's value. RPBE, without dispersion, has the opposite sign to r²SCAN+rVV10.", "zero_point_term_to_add_eV": {"r²SCAN+rVV10": 0.03}}, {"quantity": "reaction energy", "definition": "The energy of the products apart less that of the reactants apart. It's negative where the step releases energy. The surface after was relaxed from this path's end, and may not be in its lowest form.", "eV": {"r²SCAN+rVV10": -0.07, "HSE06-D3(BJ)": -0.14, "rev-vdW-DF2": -0.04, "RPBE": 0.07, "ωB97M-V": -0.17}, "agreement": "The slab's 4 methods with dispersion agree on the sign, and span 0.13 eV. RPBE, without dispersion, has the opposite sign to r²SCAN+rVV10.", "zero_point_term_to_add_eV": {"r²SCAN+rVV10": 0.01}}, {"quantity": "reaction energy before anything leaves", "definition": "The energy of the path's end less that of the reactants apart.", "eV": {"r²SCAN+rVV10": -1.4, "HSE06-D3(BJ)": -1.52, "rev-vdW-DF2": -1.05, "RPBE": 0.09, "ωB97M-V": -1.48}, "agreement": "The slab's 4 methods with dispersion agree on the sign, and span 0.47 eV, or 34% of r²SCAN+rVV10's value. RPBE, without dispersion, has the opposite sign to r²SCAN+rVV10.", "zero_point_term_to_add_eV": {"r²SCAN+rVV10": 0.04}}, {"quantity": "desorption energy of what leaves", "definition": "The energy of the products apart less that of the path's end. It includes the surface's relaxation afterwards, and no barrier to it was searched for.", "eV": {"r²SCAN+rVV10": 1.33, "HSE06-D3(BJ)": 1.38, "rev-vdW-DF2": 1.01, "RPBE": -0.02, "ωB97M-V": 1.31}, "agreement": "The slab's 4 methods with dispersion agree on the sign, and span 0.37 eV, or 28% of r²SCAN+rVV10's value.", "zero_point_term_to_add_eV": {"r²SCAN+rVV10": -0.03}}, {"quantity": "energy of the deepest bound state that a separate search found", "definition": "From the reactants apart. The potential proposed it, and DFT relaxed it. The way into it wasn't calculated. In it the exchange is done, and the molecule that is to leave is still adsorbed. It has the bonds La7–Cl112 3.17, La14–O111 2.53, La16–F98 2.48, La19–Cl112 3.04, La27–Cl112 2.90, F59–Mo109 2.51, F92–Mo109 2.11, F98–Mo109 1.96, Mo109–O110 1.66, Mo109–O111 1.72 and Mo109–Cl113 2.27 Å.", "eV": {"r²SCAN+rVV10": -1.57, "HSE06-D3(BJ)": -1.58, "rev-vdW-DF2": -1.18, "RPBE": 0.03, "ωB97M-V": -1.62}, "agreement": "The slab's 4 methods with dispersion agree on the sign, and span 0.44 eV, or 28% of r²SCAN+rVV10's value."}, {"quantity": "rise from that state", "definition": "The energy of the leaving gas and the surface after the step, less that state's. It is the leaving molecule's desorption (with any later settling of the surface), after the exchange, from the most strongly bound state that a separate search found. It matters only if the molecule reaches that state. The other values count from the path's own states.", "eV": {"r²SCAN+rVV10": 1.51, "HSE06-D3(BJ)": 1.43, "rev-vdW-DF2": 1.14, "RPBE": 0.04, "ωB97M-V": 1.45}, "agreement": "The slab's 4 methods with dispersion span 0.37 eV, or 25% of r²SCAN+rVV10's value."}], "rate_constants": {"about": "log₁₀ of rates in s⁻¹ over one saddle at one site, by harmonic transition-state theory. Each takes its method's energies, and r²SCAN+rVV10's quantum vibrations of the atoms that the zero-point terms cover, with those under 50 cm⁻¹ raised to that. The spread is that of the methods with dispersion. It isn't the whole error, since tunnelling, other paths, anharmonic motion and the other atoms' entropy are left out. None is given where a barrier is too low for the theory, or from a molecule that the method binds by under 3kT. They haven't been checked against measurements, and aren't rates of growth or etching.", "tables": [{"of": "From the adsorbed complex over the saddle. The molecule can desorb instead, so this doesn't rank gases by how readily they react. The products lie above this saddle, so the whole step can be far slower.", "rates": [{"celsius": 150, "log10_per_second": {"r²SCAN+rVV10": 10.0, "HSE06-D3(BJ)": 10.0, "rev-vdW-DF2": 9.5, "RPBE": null, "ωB97M-V": 10.5}, "spread_in_decades": 1.0}, {"celsius": 250, "log10_per_second": {"r²SCAN+rVV10": 10.4, "HSE06-D3(BJ)": 10.5, "rev-vdW-DF2": 10.0, "RPBE": null, "ωB97M-V": 10.9}, "spread_in_decades": 0.9}, {"celsius": 350, "log10_per_second": {"r²SCAN+rVV10": 10.8, "HSE06-D3(BJ)": 10.8, "rev-vdW-DF2": 10.4, "RPBE": null, "ωB97M-V": 11.1}, "spread_in_decades": 0.7}]}, {"of": "Backwards from the path's end over the saddle. The molecule can desorb instead, so this doesn't rank gases by how readily they react.", "rates": [{"celsius": 150, "log10_per_second": {"r²SCAN+rVV10": 10.0, "HSE06-D3(BJ)": 9.3, "rev-vdW-DF2": 9.7, "RPBE": null, "ωB97M-V": 10.0}, "spread_in_decades": 0.7}, {"celsius": 250, "log10_per_second": {"r²SCAN+rVV10": 10.4, "HSE06-D3(BJ)": 9.9, "rev-vdW-DF2": 10.2, "RPBE": null, "ωB97M-V": 10.4}, "spread_in_decades": 0.5}, {"celsius": 350, "log10_per_second": {"r²SCAN+rVV10": 10.8, "HSE06-D3(BJ)": 10.3, "rev-vdW-DF2": 10.6, "RPBE": null, "ωB97M-V": 10.8}, "spread_in_decades": 0.5}]}]}, "notes": ["The potential also found a route to the products apart with no saddle, whose top it puts at -0.1 eV, so the gas may be able to leave without crossing this one.", "The bond Mo109–F98 is already made at the path's start, so the reagent is chemically bound there, and any barrier to that bond's forming is unknown."], "states": {"about": "All of these are r²SCAN+rVV10's, unless a key names another method. An atom's number is its place in the cell, and a bonded neighbour is any atom within about 1.3 times the sum of the covalent radii, which at a saddle can be a mere contact. Energies count from the surface before the step, with any arriving gas far away. An imaginary wavenumber is from DFT's curvature along a direction that the optimiser's model gave, so its size is a lower limit. A slab's gap and edges are those of the whole thin slab at its k-points, surface states and underside included, so they aren't the material's own. Where a molecule has no bound empty level, its LUMO is a state of its box. The dipole is the whole cell's, and is positive where its positive end is on top.", "in_order": [{"state": "the surface before the step", "is": "a minimum", "lengths_Å": {"F98–La7": 2.42, "F98–La27": 2.37}, "bonded_neighbours_Å": {"La7": "9 F at 2.37 to 2.97", "La27": "9 F at 2.37 to 2.97", "F98": "La27 2.37, La7 2.42"}, "bader_charges_e": {"La7": 2.39, "La27": 2.39, "F98": -0.79}, "gap_eV": {"r²SCAN+rVV10": 6.93, "HSE06-D3(BJ)": 9.03}, "band_edges_from_the_vacuum_eV": {"r²SCAN+rVV10": {"highest_filled": -8.97, "lowest_empty": -2.04}, "HSE06-D3(BJ)": {"highest_filled": -10.03, "lowest_empty": -1.0}}, "dipole_e_Å": 0.01}, {"state": "the arriving gas", "is": "a molecule of MoO₂Cl₂", "lengths_Å": {"Mo109–Cl112": 2.25}, "bonded_neighbours_Å": {"Mo109": "O111 1.68, O110 1.68, Cl112 2.25, Cl113 2.25", "Cl112": "Mo109 2.25"}, "bader_charges_e": {"Mo109": 2.46, "Cl112": -0.48}, "homo_lumo_gap_eV": {"r²SCAN+rVV10": 4.18, "HSE06-D3(BJ)": 5.28}}, {"state": "the adsorbed complex", "is": "a minimum off the path, the lowest that was found with the gas whole, which may lie at another site", "energy_eV": -1.39, "lengths_Å": {"Mo109–Cl112": 2.31, "Mo109–F99": 2.16, "O110–La15": 2.67}, "bonded_neighbours_Å": {"La15": "9 F at 2.40 to 2.87, O110 2.67", "F99": "Mo109 2.16, La14 2.52, La27 2.52", "Mo109": "O111 1.67, O110 1.70, F99 2.16, Cl113 2.31, Cl112 2.31", "O110": "Mo109 1.70, La15 2.67", "Cl112": "Mo109 2.31, La14 3.26"}, "bader_charges_e": {"La15": 2.39, "F99": -0.8, "Mo109": 2.56, "O110": -0.83, "Cl112": -0.51, "sum over the atoms from the gas": 0.0}, "gap_eV": {"r²SCAN+rVV10": 4.31, "HSE06-D3(BJ)": 5.36}, "dipole_e_Å": -0.21, "other_bonds_since_the_reactants": "La14–Cl112, La15–O110, La27–Cl113 and F99–Mo109 formed"}, {"state": "the path's start", "is": "a minimum", "energy_eV": -1.32, "lengths_Å": {"Cl112–La27": 3.01, "Mo109–F98": 1.98, "Mo109–Cl112": 2.63, "F98–La7": 2.57, "F98–La27": 5.34}, "other_bonds_since_the_reactants": "La7–F91, La7–Cl112, La14–O111, La15–F99, La16–F92, La16–Cl113 and F92–Mo109 formed"}, {"state": "the saddle", "is": "a saddle", "energy_eV": -1.19, "lengths_Å": {"Cl112–La27": 2.85, "Mo109–F98": 1.92, "Mo109–Cl112": 3.42, "F98–La7": 2.69, "F98–La27": 5.31}, "angles_deg": {"Mo109–Cl112–La27": 116, "F98–La27–Cl112": 24, "Cl112–Mo109–F98": 59, "La7–F98–Mo109": 112, "La27–F98–Mo109": 80}, "imaginary_wavenumber_per_cm": 53, "bonded_neighbours_Å": {"La7": "9 F at 2.42 to 2.73, Cl112 3.08", "La27": "8 F at 2.39 to 2.88, Cl112 2.85", "F98": "Mo109 1.92, La7 2.69", "Mo109": "O110 1.67, O111 1.71, F98 1.92, F92 2.21, Cl113 2.26", "Cl112": "La27 2.85, La7 3.08"}, "bader_charges_e": {"La7": 2.38, "La27": 2.36, "F98": -0.67, "Mo109": 2.67, "Cl112": -0.74}, "gap_eV": {"r²SCAN+rVV10": 3.38, "HSE06-D3(BJ)": 4.32}, "dipole_e_Å": -0.25, "other_bonds_since_the_reactants": "La7–F91, La14–O111, La15–F99, La16–F92 and F92–Mo109 formed"}, {"state": "the path's end", "is": "a minimum", "energy_eV": -1.4, "lengths_Å": {"Cl112–La27": 2.88, "Mo109–F98": 1.88, "Mo109–Cl112": 4.45, "F98–La7": 2.85, "F98–La27": 5.0}, "bonded_neighbours_Å": {"La7": "9 F at 2.44 to 2.85, Cl112 3.31", "La27": "8 F at 2.41 to 2.87, Cl112 2.88", "F98": "Mo109 1.88, La7 2.85", "Mo109": "O110 1.67, O111 1.70, F98 1.88, F92 2.17, Cl113 2.29", "Cl112": "La27 2.88, La19 2.98, La7 3.31"}, "bader_charges_e": {"La7": 2.39, "La27": 2.37, "F98": -0.64, "Mo109": 2.69, "Cl112": -0.73}, "gap_eV": {"r²SCAN+rVV10": 3.66, "HSE06-D3(BJ)": 4.63}, "dipole_e_Å": -0.25, "other_bonds_since_the_reactants": "La3–F94, La5–F93, La7–F91, La7–Cl112, La14–F96, La14–O111, La15–F99, La16–F92 and 5 more formed, and La3–F91, La5–F97, La14–F92 and La22–F96 parted"}, {"state": "the surface after the step", "is": "a minimum", "lengths_Å": {"Cl112–La27": 2.92}, "bonded_neighbours_Å": {"La7": "8 F at 2.42 to 2.52, Cl112 3.11", "La27": "8 F at 2.42 to 2.75, Cl112 2.92", "Cl112": "La27 2.92, La19 3.09, La7 3.11"}, "bader_charges_e": {"La7": 2.38, "La27": 2.37, "Cl112": -0.75}, "gap_eV": {"r²SCAN+rVV10": 5.95, "HSE06-D3(BJ)": 7.68}, "band_edges_from_the_vacuum_eV": {"r²SCAN+rVV10": {"highest_filled": -8.11, "lowest_empty": -2.16}, "HSE06-D3(BJ)": {"highest_filled": -8.75, "lowest_empty": -1.07}}, "dipole_e_Å": -0.07, "other_bonds_since_the_reactants": "La3–F94, La5–F93, La7–F91, La7–Cl112, La14–F96, La15–F99, La16–F92, La19–Cl112 and 2 more formed, and La3–F91, La5–F97 and La22–F96 parted"}, {"state": "the leaving gas", "is": "a molecule of MoO₂ClF", "lengths_Å": {"Mo109–F98": 1.84}, "bonded_neighbours_Å": {"F98": "Mo109 1.84", "Mo109": "O111 1.68, O110 1.68, F98 1.84, Cl113 2.25"}, "bader_charges_e": {"F98": -0.6, "Mo109": 2.61}, "homo_lumo_gap_eV": {"r²SCAN+rVV10": 4.42, "HSE06-D3(BJ)": 5.56}}]}, "structures": {"about": "Positions in Å of the reacting groups and the atoms that hold them, with the vacuum along +z. The minima and saddles are r²SCAN+rVV10's. The slab is periodic in its plane, so two bonded atoms may be printed a cell apart.", "the path's start": "La7 6.32 -1.20 14.54; La14 2.03 -1.28 14.56; La16 4.07 -4.82 14.55; La19 8.44 2.45 14.49; La27 4.04 2.26 14.45; F92 4.30 -2.27 15.47; F98 6.17 -1.91 17.00; Mo109 4.31 -1.68 17.62; O110 4.44 -1.18 19.21; O111 2.72 -1.22 17.15; Cl112 5.13 0.66 16.75; Cl113 4.11 -3.96 17.87", "the saddle": "La7 6.31 -1.20 14.55; La14 2.02 -1.27 14.56; La16 4.06 -4.84 14.51; La19 8.41 2.41 14.50; La27 4.04 2.28 14.47; F92 4.39 -2.47 15.59; F98 6.11 -1.80 17.16; Mo109 4.28 -1.93 17.73; O110 4.45 -1.34 19.28; O111 2.87 -1.17 17.16; Cl112 5.54 1.01 16.54; Cl113 3.83 -4.13 18.06", "the path's end": "La7 6.32 -1.26 14.56; La14 1.94 -1.17 14.57; La16 4.00 -4.78 14.47; La19 8.35 2.27 14.49; La27 4.08 2.48 14.52; F92 4.59 -2.68 15.72; F98 5.74 -1.30 17.36; Mo109 4.12 -2.16 17.77; O110 4.09 -1.85 19.42; O111 2.77 -1.35 17.14; Cl112 6.12 1.54 16.32; Cl113 3.75 -4.42 17.84", "the deeper bound state": "La7 6.27 -1.26 14.53; La14 1.91 -1.10 14.52; La16 4.04 -4.80 14.48; La19 8.31 2.25 14.50; La27 4.07 2.47 14.51; F33 8.25 -2.06 13.31; F39 5.85 -1.25 12.15; F59 2.04 -3.52 15.35; F60 6.08 -3.61 13.80; F65 6.66 0.89 13.33; F66 8.35 -0.15 15.19; F75 4.38 2.10 12.14; F83 3.79 4.58 13.28; F84 2.06 1.78 13.17; F85 4.12 -0.02 14.35; F86 2.12 3.71 15.21; F87 6.24 3.46 13.84; F91 7.68 -2.83 15.75; F92 4.59 -2.61 15.93; F97 4.73 4.53 15.72; F98 3.79 -4.68 16.95; F99 1.79 1.09 15.55; Mo109 3.19 -2.89 17.49; O110 4.17 -2.53 18.79; O111 2.61 -1.37 16.94; Cl112 6.05 1.35 16.32; Cl113 1.33 -3.78 18.43"}, "notes_on_the_results": {"doubts": ["By the path's end, La3–F94 formed too. The equation doesn't show that, and the energies include it.", "By the surface after the step, La14–F96 formed too. The equation doesn't show that, and the energies include it."]}, "run_times": ["search for a molecule's low forms with the learned potential OrbMol-v2, 2 runs (5 atoms): 14 to 16 s each on 8 vCPUs (AMD EPYC).", "search for the step's paths with the learned potential PET-MAD and D3(BJ) (113 atoms): 7,272 s on 16 vCPUs (Intel Xeon).", "r²SCAN+rVV10 relaxation, with the learned potential PET-MAD choosing the steps, 12 runs (108 to 113 atoms): 36 to 209 s each on 16 vCPUs (AMD EPYC, AMD EPYC 9755, Intel Xeon, Intel Xeon Platinum 8488C).", "r²SCAN+rVV10 single point, with a search for lower electronic states, 15 runs (108 to 113 atoms): 63 to 291 s each on 16 vCPUs (AMD EPYC, AMD EPYC 9755, Intel Xeon 6975P-C).", "r²SCAN+rVV10 relaxation of a molecule in the DFT code, with the learned potential PET-MAD choosing the steps, 3 runs (5 atoms): 18 to 37 s each on 8 vCPUs (AMD EPYC, Intel Xeon, Intel Xeon 6975P-C).", "r²SCAN+rVV10 single point of a molecule in the DFT code, with a search for lower electronic states, 5 runs (5 atoms): 39 to 64 s each on 8 vCPUs (AMD EPYC, AMD EPYC 9755, Intel Xeon).", "r²SCAN+rVV10 search for saddles and their ends in the DFT code, with the learned potential PET-MAD choosing the steps (113 atoms): 2,111 s on 16 vCPUs (Intel Xeon).", "rev-vdW-DF2 single point of a molecule in the DFT code, with a search for lower electronic states, 4 runs (5 atoms): 19 to 92 s each on 8 vCPUs (AMD EPYC, AMD EPYC 9755, Intel Xeon).", "RPBE single point of a molecule in the DFT code, with a search for lower electronic states, 4 runs (5 atoms): 11 to 21 s each on 8 vCPUs (AMD EPYC, AMD EPYC 9755, Intel Xeon).", "HSE06-D3(BJ) single point of a molecule in the DFT code, with a search for lower electronic states, 2 runs (5 atoms): 33 to 41 s each on 8 vCPUs (AMD EPYC 9755).", "ωB97M-V single point of a molecule in the DFT code, with a search for lower electronic states, 2 runs (5 atoms): 48 to 50 s each on 8 vCPUs (AMD EPYC).", "rev-vdW-DF2 single point, with a search for lower electronic states, 4 runs (108 to 113 atoms): 46 to 104 s each on 16 vCPUs (AMD EPYC, AMD EPYC 9755).", "RPBE single point, with a search for lower electronic states, 4 runs (108 to 113 atoms): 44 to 88 s each on 16 vCPUs (AMD EPYC, AMD EPYC 9755).", "HSE06-D3(BJ) single point, with a search for lower electronic states, 2 runs (108 atoms): 15 to 19 s each on one H200.", "ωB97M-V single point, with a search for lower electronic states, 3 runs (108 atoms): 28 to 39 s each on one H200.", "rev-vdW-DF2 single points on 4 structures in the DFT code, with a search for lower electronic states (113 atoms): 301 s on 16 vCPUs (Intel Xeon 6975P-C).", "RPBE single points on 4 structures in the DFT code, with a search for lower electronic states (113 atoms): 250 s on 16 vCPUs (Intel Xeon 6975P-C).", "HSE06-D3(BJ) single points on 4 structures in the DFT code, with a search for lower electronic states (113 atoms): 114 s on one H100.", "ωB97M-V single points on 4 structures in the DFT code, with a search for lower electronic states (113 atoms): 164 s on one H100.", "r²SCAN+rVV10 force constants by finite differences in the DFT code, 5 runs (108 to 113 atoms): 241 to 909 s each on 16 vCPUs (AMD EPYC, AMD EPYC 9755, Intel Xeon).", "r²SCAN+rVV10 force constants by finite differences in the DFT code, 2 runs (5 atoms): 176 to 199 s each on 8 vCPUs (AMD EPYC 9755).", "search for bound states with the learned potential PET-MAD and D3(BJ) (113 atoms): 401 s on 16 vCPUs (AMD EPYC).", "HSE06-D3(BJ) single point, with a search for lower electronic states, 2 runs (108 to 113 atoms): 15 to 27 s each on one H100.", "ωB97M-V single point, with a search for lower electronic states (113 atoms): 42 s on one H100.", "search for low forms with the learned potential PET-MAD and D3(BJ) (108 atoms): 1,321 s on 16 vCPUs (AMD EPYC).", "r²SCAN+rVV10 relaxation of a molecule in the DFT code, with the learned potential OrbMol-v2 choosing the steps, 2 runs (5 atoms): 25 s each on 16 vCPUs (AMD EPYC).", "HSE06-D3(BJ) single point of a molecule in the DFT code, with a search for lower electronic states, 2 runs (5 atoms): 10 to 12 s each on one H100.", "ωB97M-V single point of a molecule in the DFT code, with a search for lower electronic states, 2 runs (5 atoms): 16 to 18 s each on one H100."]}